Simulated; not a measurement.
{"formula": "AlIrF6", "space_group": "R-3", "property": "elastic stiffness", "method": {"name": "r²SCAN, from the stresses under strains of about 1% with the atoms relaxed, at 0 K", "program": "dft", "known_error": "In our tests of r²SCAN on semiconductors and insulators without moments, the bulk modulus was typically 6% from the measured one (167 crystals), and the shear modulus 4%, mostly too high (57)."}, "notes": ["The constants are the independent ones, in Voigt's notation, with x along a and y in the plane of a and b.", "The first three moduli are a polycrystal's, as Hill's means of Reuss's and Voigt's bounds, and they give the sound speeds and the Debye temperature. The hydrostatic bulk modulus is a single crystal's, in the limit of zero pressure. The minimum conductivity is Cahill's estimate of what vibrations alone would carry in the same solid fully disordered, at high temperature, and isn't the crystal's.", "An elastically stable crystal can still have unstable vibrations.", "The values leave out spin–orbit coupling.", "The remaining notes are on the crystal's structure and ground state.", "In our tests on compounds of Rh, Ir, Pd, Pt or Au with oxygen or a halogen, the gap in r²SCAN was typically 30 to 50% narrower than HSE06's, which may itself be too wide.", "With spin–orbit coupling a gap in r²SCAN is usually too narrow, so it needn't be nearer the real one than the gap without."], "caution": "Some of these results are doubtful; see the notes after them.", "structure": {"cell": {"a": 4.876, "c": 13.167}, "sites": [["Al", "3a", 0, 0, 0], ["Ir", "3b", 0, 0, 0.5], ["F", "18f", 0.0216, 0.3722, 0.7454]], "relaxed_in": "r²SCAN", "starting_structure": "a calculated one from the Alexandria database"}, "values": {"bulk_modulus_GPa": 53.3, "shear_modulus_GPa": 43.3, "young_modulus_GPa": 102, "poisson_ratio": 0.18, "elastically_stable": true, "elastic_constants_GPa": {"C11": 102, "C12": -1.2, "C13": 46.9, "C33": 118, "C44": 79.0, "C14": -38.8, "C15": -21.8}, "density_g_per_cm3": 6.12, "hydrostatic_bulk_modulus_GPa": 50.3, "bulk_modulus_bounds_GPa": [50.3, 56.4], "shear_modulus_bounds_GPa": [29.5, 57.2], "universal_anisotropy_index": 4.8, "bulk_over_shear_modulus": 1.23, "young_moduli_along_x_y_z_GPa": [57.9, 57.9, 74.8], "linear_compressibilities_along_x_y_z_per_TPa": [9.49, 9.49, 0.93], "longitudinal_sound_speed_km_per_s": 4.26, "transverse_sound_speed_km_per_s": 2.66, "mean_sound_speed_km_per_s": 2.93, "debye_temperature_K": 389, "minimum_lattice_thermal_conductivity_W_per_m_K": 1.1}, "ground_state": {"method": "r²SCAN", "program": "dft", "energy_above_hull_meV_per_atom": 38, "magnetic_order": "none"}, "notes_on_the_results": {"notes": ["The crystal is so anisotropic that its polycrystal's shear modulus, and what follows from that, is only a rough guide."]}, "run_times": {"this_property": ["r²SCAN relaxation in a fixed cell for the elastic constants, 4 runs (8 atoms, 6×6×6 k-mesh, 4 steps): 10 to 12 s each on 16 vCPUs (AMD EPYC), summing to 43 s.", "r²SCAN relaxation in a fixed cell for the elastic constants (8 atoms, 6×6×6 k-mesh, 1 step): 8 s on 4 vCPUs (AMD EPYC).", "Together these used 12 vCPU-minutes."]}}